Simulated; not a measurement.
{"formula": "HfTaSb", "space_group": "I4/mmm", "property": "Mössbauer parameters", "of": {"nucleus": "121Sb"}, "method": {"name": "r²SCAN", "program": "dft", "known_error": "In our tests its isomer shifts missed 16 measured ones by 0.5 mm/s on average, and its quadrupole couplings missed 83 measured ones of various elements, three of them Sb's, by 10% in the median."}, "notes": ["The parameters are for atoms at rest. Velocities are for the γ ray of 37.13 keV. The coupling is eQVzz, for the ground level's tabulated quadrupole moment Q of −543 mb (Stone, IAEA, INDC(NDS)-0833, 2021).", "The isomer shift is against InSb, from the density at the nucleus by a straight line that is fitted to the measured shifts of 16 sites. In our tests that line put InSb itself at +0.47 mm/s, and not at zero. How well it ranks similar crystals hasn't been tested.", "Spin–orbit coupling is left out, which can move the gradients at and beside Hf, Ta and Sb. In our tests it moved some heavy elements' by next to nothing, and Bi's in Bi₂Se₃ by over half."], "values": {"sites": {"Sb": {"isomer_shift_mm_per_s": 2.83, "quadrupole_coupling_mm_per_s": 0.3, "Vzz_1e21_V_per_m2": -0.68, "asymmetry": 0, "Vzz_axis": "along c (towards a neighbouring Hf)"}}}, "structure": {"cell": {"a": 4.122, "c": 14.655}, "sites": [["Hf", "4e", 0, 0, 0.1603], ["Ta", "4c", 0, 0.5, 0], ["Sb", "4e", 0, 0, 0.3583]], "relaxed_in": "r²SCAN", "starting_structure": "a guess, made by putting other elements into a structure that a learned potential had relaxed, and scaling its cell"}, "ground_state": {"method": "r²SCAN", "program": "dft", "energy_above_hull_meV_per_atom": 17, "magnetic_order": "none"}, "notes_on_the_results": {"notes": ["By Löwdin's projections, Sb's valence shell holds 1.41 s and 3.68 p electrons, of which the p orbital along the axis of Vzz holds 1.25 electrons, and the two across it 1.22 each on average. These counts move charge from anions to cations, so they compare only between sites with like neighbours, and to about 0.03 electron. In our tests an imbalance of under 0.2 electron followed the gradient poorly. In a few test crystals an s electron was worth about −19 mm/s of shift, and a p electron +1."]}, "run_times": {"this_property": ["r²SCAN single point with electric field gradients (6 atoms, 3,200 k-points): 14 s on 16 vCPUs (AMD EPYC).", "r²SCAN single point with electric field gradients (6 atoms, 1,728 k-points): 25 s on 4 vCPUs (AMD EPYC).", "r²SCAN single point (6 atoms, 800 k-points): 20 s on 4 vCPUs (AMD EPYC).", "Together these used 6.7 vCPU-minutes."]}}